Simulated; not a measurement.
{"series": "Loss of F from CFₙH₄₋ₙ as a radical, in the gas", "what_changes": "the number of F ligands, n", "about": "These values are gathered from the members' own records, and the series may have further members that aren't given here. A pair of members is compared in the methods that have both. The methods disagree on it if two put it in opposite orders, each by more than any stated margin, and it's otherwise too close to tell if one is within that margin. Signs are counted likewise. A percentage is null where the mean size is within the margin. Agreement between methods doesn't show that they're right.", "quantities": [{"quantity": "the reaction's enthalpy at 298 K, in kJ/mol", "methods_and_checks": ["Single points, in Gaussian bases, on PBE0-D3(BJ) structures, with shared vibrational and spin–orbit terms. CCSD(T) is in a triple-zeta basis, with MP2's correction to quadruple zeta. A member may never have been made. The check that follows covers only the members that are marked as within it. On 36 measured main-group bond enthalpies (nearly all to H, halogens or alkyls, and none of them to Ga or In), ωB97M-V is off by a mean of 10 kJ/mol (3.1%), and passes the marks that were set beforehand."], "members": [{"member": "CH3F", "note": "It's within the check.", "ωB97M-V": 461.4, "PBE0-D3(BJ)": 450.9, "r²SCAN-D4": 441.7, "ωB97M(2)": 459.5, "CCSD(T)": 455.2}, {"member": "CH2F2", "note": "It's within the check.", "ωB97M-V": 497.1, "PBE0-D3(BJ)": 485.0, "r²SCAN-D4": 481.0, "ωB97M(2)": 496.0, "CCSD(T)": 494.5}, {"member": "CHF3", "note": "It's within the check.", "ωB97M-V": 530.1, "PBE0-D3(BJ)": 514.6, "r²SCAN-D4": 513.7, "ωB97M(2)": 527.6, "CCSD(T)": 527.9}, {"member": "CF4", "note": "It's within the check.", "ωB97M-V": 544.7, "PBE0-D3(BJ)": 525.4, "r²SCAN-D4": 525.0, "ωB97M(2)": 539.4, "CCSD(T)": 540.4}], "agreement": {"margin": 4.0, "all methods": {"on_each_member's_sign": {"agree": 4, "disagree": 0}, "on_each_pair's_order": {"agree": 6, "disagree": 0}}, "PBE0-D3(BJ) against ωB97M-V": {"on_each_member's_sign": {"agree": 4, "disagree": 0}, "on_each_pair's_order": {"agree": 6, "disagree": 0}, "mean_difference": -14.4, "mean_absolute_difference_as_percent_of_the_mean_size": 2.8, "mean_absolute_difference_in_changes_between_members_as_percent_of_their_mean_size": 10.5}, "r²SCAN-D4 against ωB97M-V": {"on_each_member's_sign": {"agree": 4, "disagree": 0}, "on_each_pair's_order": {"agree": 6, "disagree": 0}, "mean_difference": -18.0, "mean_absolute_difference_as_percent_of_the_mean_size": 3.5, "mean_absolute_difference_in_changes_between_members_as_percent_of_their_mean_size": 5.0}, "ωB97M(2) against ωB97M-V": {"on_each_member's_sign": {"agree": 4, "disagree": 0}, "on_each_pair's_order": {"agree": 6, "disagree": 0}, "mean_difference": -2.7, "mean_absolute_difference_as_percent_of_the_mean_size": 0.5, "mean_absolute_difference_in_changes_between_members_as_percent_of_their_mean_size": 4.7}, "CCSD(T) against ωB97M-V": {"on_each_member's_sign": {"agree": 4, "disagree": 0}, "on_each_pair's_order": {"agree": 6, "disagree": 0}, "mean_difference": -3.83, "mean_absolute_difference_as_percent_of_the_mean_size": 0.8, "mean_absolute_difference_in_changes_between_members_as_percent_of_their_mean_size": 4.8}}}, {"quantity": "the length of the bond that breaks, in Å", "methods_and_checks": ["Relaxed in PBE0-D3(BJ), in the DFT code. On 33 measured gas-phase bond lengths, PBE0-D3(BJ) is off by a mean of 0.009 Å (0.5%), and passes the marks that were set beforehand."], "members": [{"member": "CH3F", "PBE0-D3(BJ)": 1.378}, {"member": "CH2F2", "PBE0-D3(BJ)": 1.352}, {"member": "CHF3", "PBE0-D3(BJ)": 1.332}, {"member": "CF4", "PBE0-D3(BJ)": 1.318}]}]}